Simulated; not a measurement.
{"formula": "CaTiNbIr2", "space_group": "I-4m2", "property": "electric field gradients and quadrupole couplings", "method": {"name": "r²SCAN", "program": "dft", "known_error": "These runs use's own PAW data, which differ from the ground state's."}, "notes": ["The gradients are for atoms at rest. Vzz is the tensor's principal value of largest size. A coupling is the size of eQVzz/h, for the isotope's tabulated quadrupole moment Q (Stone, IAEA, INDC(NDS)-0833, 2021).", "Spin–orbit coupling is left out, which can move the gradients at and beside Ir. In our tests it moved some heavy elements' by next to nothing, and Bi's in Bi₂Se₃ by over half."], "caution": "Some of these results are doubtful; see the notes after them.", "values": {"sites": {"Ca": {"Vzz_1e21_V_per_m2": 1.87, "asymmetry": 0.0, "isotope": "43Ca", "quadrupole_coupling_size_MHz": 1.84, "highest_NQR_line_MHz": 0.395}, "Ti": {"Vzz_1e21_V_per_m2": 4.85, "asymmetry": 0.0, "isotope": "49Ti", "quadrupole_coupling_size_MHz": 29.0, "highest_NQR_line_MHz": 6.21}, "Nb": {"Vzz_1e21_V_per_m2": 8.76, "asymmetry": 0.0, "isotope": "93Nb", "quadrupole_coupling_size_MHz": 67.7, "highest_NQR_line_MHz": 11.3}, "Ir": {"Vzz_1e21_V_per_m2": -25.5, "asymmetry": 0.13, "Vzz_axis": "along c (towards a neighbouring Ir)", "isotope": "191Ir", "quadrupole_coupling_size_MHz": 504, "highest_NQR_line_MHz": 253}}}, "structure": {"cell": {"a": 4.36, "c": 10.533}, "sites": [["Ca", "2a", 0, 0, 0], ["Ti", "2c", 0, 0.5, 0.25], ["Nb", "2d", 0, 0.5, 0.75], ["Ir", "4e", 0, 0, 0.3781]], "relaxed_in": "r²SCAN", "starting_structure": "a calculated one from the Open Quantum Materials Database"}, "ground_state": {"method": "r²SCAN", "program": "dft", "energy_above_hull_meV_per_atom": 0, "magnetic_order": "none"}, "notes_on_the_results": {"notes": ["By Löwdin's projections in the DFT code, Ir's d orbitals hold 7.97 electrons, and dxy + dx²−y² − (dxz + dyz)/2 − dz² is +0.02, with z along the axis of Vzz. These counts move charge from anions to cations, so they compare only between sites with like neighbours, and to about 0.03 electron. A positive imbalance makes Vzz more positive, but uneven p orbitals, which aren't counted, often outweigh it.", "The gradient at Ir is less sure than the known error says.", "At Ca, Ti and Nb, a coarser mesh of k-points may change the gradient by up to a quarter, or by 0.04 × 10²¹ V/m² where it is small."]}, "run_times": {"this_property": ["r²SCAN single point with electric field gradients (5 atoms, 4,000 k-points): 85 s on 4 vCPUs (Intel Xeon).", "r²SCAN single point with electric field gradients on a coarser k-mesh as a check (5 atoms, 1,944 k-points): 26 s on 4 vCPUs (Intel Xeon).", "r²SCAN single point (5 atoms, 864 k-points): 15 s on 4 vCPUs (AMD EPYC).", "Together these used 8.4 vCPU-minutes."]}}